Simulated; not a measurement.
{"material": "TaC", "structure_type": "rock salt", "space_group": "Fm-3m (225)", "method": "Plane-wave PAW DFT, on a perfect, fully ordered crystal. r²SCAN, PBEsol and RPBE each relaxed it at 0 K within its space group, and searched its primitive cell for a lower electronic or magnetic state. Each keeps its own lattice. The main method is r²SCAN, whose lattice and moments any further method takes, with no such search. Spin–orbit coupling is left out unless it's named. The linearised Boltzmann equation was solved with harmonic phonons and their couplings from density-functional perturbation theory. It leaves out thermal expansion, anharmonicity, defects, and scattering by other electrons or by spins. A mean resistivity is that of the mean conductivity. A mean free path is the Fermi surface's ρλ over the resistivity, unless it's weighted by the current.", "lab_check": "This method missed its lab check. At room temperature the main method differed from the measured phonon-limited resistivities of 10 compounds by a factor of 1.6 on average (7 too low). Studies of one compound can differ by 70%. It differed from 16 less certain values, most of which include defects' resistance, by a factor of 1.9 on average (15 too low).", "conventional_cell_by_method": {"r²SCAN": {"a_A": 4.4619}, "PBEsol": {"a_A": 4.4391}, "RPBE": {"a_A": 4.4954}}, "primitive_cell_in_r²SCAN": {"vectors_A": [[0.0, 2.2309, 2.2309], [2.2309, 0.0, 2.2309], [2.2309, 2.2309, 0.0]], "fractional_sites": [["Ta", 0.0, 0.0, 0.0], ["C", 0.5, 0.5, 0.5]]}, "doubts": ["Some of these results are doubtful; see the notes after them."], "by_method": {"r²SCAN": {"resistivity_uohm_cm": {"295 K": 21.0, "373 K": 27.2, "673 K": 48.9}, "at_295_K": {"mean_free_path_nm": 3.33, "current_weighted_mean_free_path_nm": 3.5}, "on_the_0_K_Fermi_surface": {"electron_phonon_coupling": 1.04, "transport_coupling": 1.47, "log_mean_phonon_meV": 18.2, "squared_plasma_energy_eV2": 71.2}}, "PBEsol": {"resistivity_uohm_cm": {"295 K": 15.3, "373 K": 20.1, "673 K": 37.5}, "at_295_K": {"mean_free_path_nm": 4.52, "current_weighted_mean_free_path_nm": 4.68}, "on_the_0_K_Fermi_surface": {"electron_phonon_coupling": 0.784, "transport_coupling": 1.05, "log_mean_phonon_meV": 22.1, "squared_plasma_energy_eV2": 68.8}}, "RPBE": {"resistivity_uohm_cm": {"295 K": 18.4, "373 K": 23.9, "673 K": 44.0}, "at_295_K": {"mean_free_path_nm": 3.87, "current_weighted_mean_free_path_nm": 3.99}, "on_the_0_K_Fermi_surface": {"electron_phonon_coupling": 0.868, "transport_coupling": 1.18, "log_mean_phonon_meV": 19.7, "squared_plasma_energy_eV2": 65.8}}, "r²SCAN with spin–orbit coupling": {"resistivity_uohm_cm": {"295 K": 22.2, "373 K": 28.6, "673 K": 51.1}, "at_295_K": {"mean_free_path_nm": 3.16, "current_weighted_mean_free_path_nm": 3.33}, "on_the_0_K_Fermi_surface": {"electron_phonon_coupling": 1.08, "transport_coupling": 1.54, "log_mean_phonon_meV": 17.7, "squared_plasma_energy_eV2": 70.6}}}, "mean_resistivity_at_295_K": {"range_across_methods_as_percent_of_their_mean": 36.0, "over_copper's_in_the_same_functional": {"r²SCAN": 12.6, "PBEsol": 9.46, "RPBE": 9.84, "r²SCAN with spin–orbit coupling": 13.4}}, "convergence_in_r²SCAN_at_295_K": {"meshes": {"electrons": [25, 25, 25], "phonons": [5, 5, 5], "scattering": [24, 24, 24]}, "compared_with": {"electrons": [35, 35, 35], "phonons": [7, 7, 7], "scattering": [34, 34, 34]}, "largest_change_of_the_resistivity_along_an_axis_percent": 2.6}, "notes_on_the_results": {"doubts": ["In r²SCAN, PBEsol, RPBE and r²SCAN with spin–orbit coupling the program warned that its phonons hadn't converged with their meshes.", "By 673 K its mean free path is as short as 1.4 nm, or a few atomic spacings, where the Boltzmann equation is unreliable."]}, "run_times": ["r²SCAN relaxation of the crystal, with a search for lower electronic states, in the DFT code (2 atoms): 19 s on 16 vCPUs (AMD EPYC).", "PBEsol relaxation of the crystal, with a search for lower electronic states, in the DFT code (2 atoms): 12 s on 32 vCPUs (AMD EPYC).", "RPBE relaxation of the crystal, with a search for lower electronic states, in the DFT code (2 atoms): 11 s on 32 vCPUs (AMD EPYC).", "r²SCAN phonons and phonon-limited resistivity, in the DFT code, 3 runs (2 atoms): 148 to 559 s each on 32 vCPUs (AMD EPYC).", "PBEsol phonons and phonon-limited resistivity, in the DFT code, 2 runs (2 atoms): 104 to 163 s each on 32 vCPUs (AMD EPYC).", "RPBE phonons and phonon-limited resistivity, in the DFT code, 2 runs (2 atoms): 112 to 129 s each on 32 vCPUs (AMD EPYC).", "r²SCAN with spin–orbit coupling phonons and phonon-limited resistivity, in the DFT code, 2 runs (2 atoms): 462 to 817 s each on 32 vCPUs (AMD EPYC)."]}